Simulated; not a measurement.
{"material": "amorphous SiO₂/largely crystalline HfO₂ with an oxide layer of 50% La and 50% Th", "family": "dipole layers between amorphous silica and largely crystalline hafnia", "design": {"dopant": "Th", "codopant": "La", "share": 50}, "added_cations_1e14_per_cm2": {"La": 3.63, "Th": 3.63}, "method": "Learned potentials made this structure. NEP89 quenched the two films, and PET-MAD relaxed them, and then, with every mass set to 25 u, melted the middle of the stack at 5000 K, held it at 3200 K for 4.5 ps, cooled it to 1400 K in 9 ps and then to 100 K, and relaxed it. r²SCAN at 500 eV (PAW, Γ point, dipole correction) then relaxed it for up to 12 steps, towards 0.12 eV/Å. Atoms tagged 0 stayed where the potentials put them, and those tagged 2 moved as one body. The undoped stacks' and crystalline oxides' values were calculated beforehand in the DFT code, with the same PAW files. A threshold shift is the vacuum step of a blank, which is the same stack with a layer of HfO₂, less this stack's.", "check_against_measurements": "This method missed its check: for six elements, differences between mean shifts were 0.32 V off, where 0.25 was allowed and predicting no change gives 0.44. That supports a large change's direction, and not its size. The other quantities are unchecked. No measured shift was compared for Th.", "limits": "There is no silicon channel, gate metal or fixed charge, and the layer was put at the interface by hand. The potentials have no explicit long-range electrostatics. PET-MAD's energies favour large dipoles more than r²SCAN's do, so it probably exaggerates differences between layers. The slab's free faces can set its gap. The melt's height is fixed by an assumed volume for each oxide, which the added thickness mostly repeats.", "note": "This is one small glass. Its step scatters from glass to glass by 0.6 to 1.2 V, depending on the layer, so only the mean of many is a prediction. A state's shares are as the DFT code divides it among the atoms, and another division would give other shares.", "zero_of_the_shifts": "The blank only adds HfO₂ to HfO₂, which should shift nothing, yet its vacuum step lies 0.26 ± 0.05 V from that of the stack with no layer, for an unknown cause. So the zero of these shifts is unsure by about that much, and those from the blank were mostly more negative than the measured ones.", "threshold_shift_of_all_cells_V": {"mean": -0.472, "standard_error": 0.069, "cells": 128, "mean_from_the_stack_with_no_layer": -0.207}, "r2SCAN": {"vacuum_step_hafnia_less_silica_eV": -1.309, "slab_gap_eV": 4.011, "highest_filled_state_shares": {"Si": 0.0, "O": 0.95, "Hf": 0.01, "La": 0.02, "Th": 0.02}, "lowest_empty_state_shares": {"Si": 0.0, "O": 0.39, "Hf": 0.61, "La": 0.0, "Th": 0.0}, "threshold_shift_V": -0.318, "largest_force_left_eV_per_angstrom": 0.104, "dopants": {"La": {"effective_coordination_number": 5.59, "oxygen_bond_angstrom": 2.45, "share_of_its_oxygens_on_Si": 0.32, "share_of_its_oxygens_on_Hf": 0.59}, "Th": {"effective_coordination_number": 6.1, "oxygen_bond_angstrom": 2.346, "share_of_its_oxygens_on_Si": 0.42, "share_of_its_oxygens_on_Hf": 0.47}}, "Si_O_Si_bridges": 43, "oxygens_on_one_Si": 10, "O_O_bonds": 0}, "structure_from_the_learned_potentials": {"cell_angstrom": [10.5, 10.5, 30.0], "elements": "Si Si O O Si O O Si O Si Si Si O O O O Si Si O O O O Si O O O O O Si O Si O O O O O Si O Si O Si O O O O O O O O O Si O Si Si Si Si O Si O O O O O Si Si O O O O O O Si O O O O O O Hf O O O O O Hf O O Hf O Hf O O Hf O O O Hf Hf O Hf Hf O O Hf O O O O Hf Hf O Hf Hf Hf O O O O Hf O O O O O O O Hf O Hf Hf O O Hf O O O O Hf Hf Hf O Hf O O La Th O Th Th O O O O O O O La O La O La O O O Th O", "tags": "1001111011100101110100101010010110101001110001111110100011100001001110101122122121122222211111211212222112122221212111122211111121222121212111221111111111111111111111", "positions_angstrom": [[4.758, 5.168, 14.345], [10.06, 7.42, 6.562], [2.42, 7.739, 7.7], [3.618, 8.163, 10.076], [10.11, 1.016, 13.026], [0.666, 3.465, 9.743], [8.887, 4.156, 10.664], [6.4, 3.985, 7.108], [6.844, 0.714, 11.247], [2.95, 1.904, 11.861], [6.014, 2.064, 11.7], [7.18, 6.887, 6.256], [9.618, 8.591, 7.614], [2.545, 3.523, 11.763], [2.889, 2.609, 8.625], [0.634, 9.387, 9.942], [10.4, 3.729, 11.141], [7.811, 3.427, 9.696], [6.654, 5.325, 6.166], [8.682, 5.868, 13.491], [2.307, 5.9, 5.905], [6.117, 7.909, 5.525], [3.555, 4.785, 11.587], [0.992, 3.598, 7.099], [4.257, 4.529, 10.162], [8.722, 7.001, 5.696], [9.989, 7.546, 11.762], [6.251, 1.048, 8.672], [8.091, 9.01, 7.979], [6.223, 4.956, 14.972], [3.432, 8.661, 8.551], [2.069, 0.95, 10.851], [10.384, 2.402, 12.138], [0.709, 1.144, 8.546], [4.35, 6.733, 14.637], [4.889, 4.062, 7.678], [10.124, 6.318, 12.875], [2.571, 5.163, 8.379], [4.986, 8.916, 6.15], [0.999, 7.868, 17.035], [1.568, 0.147, 9.506], [0.592, 6.715, 14.103], [0.806, 8.001, 5.658], [0.138, 6.085, 7.323], [6.625, 2.439, 6.527], [4.472, 1.774, 11.354], [6.53, 3.238, 10.673], [8.572, 8.86, 15.466], [10.068, 10.169, 12.128], [8.442, 1.913, 9.472], [3.124, 7.83, 11.576], [2.778, 10.134, 8.543], [0.324, 8.906, 11.474], [1.266, 2.675, 8.434], [3.678, 4.028, 8.745], [6.469, 0.862, 7.048], [2.839, 6.232, 11.663], [4.244, 8.355, 14.257], [5.46, 9.283, 14.774], [7.447, 4.266, 8.308], [7.717, 10.283, 6.992], [4.834, 8.659, 7.756], [3.55, 8.438, 5.464], [7.419, 0.651, 9.742], [1.484, 5.181, 7.153], [7.299, 7.582, 7.742], [0.255, 4.993, 12.095], [7.976, 9.65, 9.468], [2.956, 8.76, 15.16], [5.354, 0.035, 6.123], [4.24, 8.32, 12.635], [2.321, 7.546, 6.086], [2.394, 7.841, 20.842], [4.677, 4.821, 12.765], [3.593, 4.36, 24.485], [6.038, 7.854, 24.533], [6.199, 0.595, 17.051], [6.358, 6.102, 22.721], [7.475, 0.854, 23.001], [2.517, 6.142, 18.773], [3.637, 6.099, 22.525], [10.406, 2.628, 18.592], [10.192, 7.851, 20.559], [8.892, 9.602, 22.524], [7.476, 4.354, 23.007], [8.846, 7.855, 24.482], [3.592, 0.855, 24.476], [2.227, 7.852, 23.003], [6.033, 0.85, 24.526], [1.168, 4.407, 18.94], [10.254, 4.324, 20.478], [1.362, 4.246, 16.905], [9.206, 9.621, 20.418], [8.512, 4.668, 16.409], [8.84, 0.856, 24.477], [1.495, 0.797, 17.005], [1.087, 7.789, 19.073], [10.14, 6.102, 24.11], [7.726, 6.452, 18.713], [2.227, 4.354, 23.007], [4.892, 9.6, 24.104], [6.357, 2.604, 22.719], [1.112, 9.603, 22.723], [9.025, 2.732, 20.377], [2.406, 4.393, 20.868], [6.037, 4.349, 24.536], [2.436, 2.659, 18.957], [8.886, 2.608, 22.525], [4.889, 6.101, 24.112], [2.223, 0.854, 23.005], [3.636, 2.61, 22.526], [8.96, 6.055, 20.316], [7.478, 7.852, 23.006], [3.805, 2.801, 20.381], [1.108, 6.102, 22.716], [7.874, 9.553, 18.889], [5.84, 7.895, 17.31], [5.303, 9.853, 19.356], [9.173, 2.826, 16.911], [8.844, 4.36, 24.482], [3.64, 9.6, 22.52], [1.106, 2.603, 22.715], [2.71, 0.8, 20.776], [4.914, 7.604, 20.356], [7.792, 4.354, 20.89], [2.587, 9.536, 18.828], [1.264, 0.896, 19.094], [7.717, 7.875, 20.922], [10.139, 9.602, 24.112], [3.705, 6.005, 20.403], [0.788, 7.85, 24.532], [0.783, 0.854, 24.534], [4.889, 2.603, 24.111], [7.344, 2.501, 15.756], [0.787, 4.35, 24.533], [7.703, 0.884, 20.849], [3.596, 7.853, 24.475], [3.722, 9.408, 20.465], [10.138, 2.603, 24.109], [6.516, 8.011, 19.174], [5.116, 1.947, 19.183], [6.755, 0.807, 19.003], [6.363, 9.601, 22.713], [8.886, 6.104, 22.524], [7.634, 6.742, 16.23], [8.135, 3.723, 14.004], [10.119, 3.04, 15.107], [0.103, 9.692, 16.095], [1.97, 2.418, 15.325], [1.813, 8.627, 12.051], [0.566, 0.635, 14.288], [7.84, 2.516, 18.628], [3.671, 4.338, 15.22], [9.1, 0.779, 16.566], [0.059, 9.654, 18.743], [6.314, 2.436, 13.223], [5.445, 3.13, 16.958], [8.618, 1.264, 13.579], [4.128, 9.954, 16.936], [10.437, 6.092, 18.786], [1.99, 6.254, 15.789], [3.93, 1.721, 16.222], [2.81, 1.618, 13.416], [10.289, 0.935, 20.537], [7.295, 0.224, 15.099], [4.793, 4.49, 19.836]]}, "structure_after_r2SCAN": {"cell_angstrom": [10.5, 10.5, 30.0], "elements": "Si Si O O Si O O Si O Si Si Si O O O O Si Si O O O O Si O O O O O Si O Si O O O O O Si O Si O Si O O O O O O O O O Si O Si Si Si Si O Si O O O O O Si Si O O O O O O Si O O O O O O Hf O O O O O Hf O O Hf O Hf O O Hf O O O Hf Hf O Hf Hf O O Hf O O O O Hf Hf O Hf Hf Hf O O O O Hf O O O O O O O Hf O Hf Hf O O Hf O O O O Hf Hf Hf O Hf O O La Th O Th Th O O O O O O O La O La O La O O O Th O", "tags": "1001111011100101110100101010010110101001110001111110100011100001001110101122122121122222211111211212222112122221212111122211111121222121212111221111111111111111111111", "positions_angstrom": [[4.743, 5.135, 14.28], [10.06, 7.42, 6.562], [2.42, 7.739, 7.7], [3.608, 8.123, 10.052], [10.093, 0.994, 12.907], [0.66, 3.503, 9.716], [8.875, 4.16, 10.654], [6.4, 3.985, 7.108], [6.816, 0.689, 11.223], [2.956, 1.874, 11.821], [5.982, 2.039, 11.663], [7.18, 6.887, 6.256], [9.618, 8.591, 7.614], [2.536, 3.495, 11.74], [2.889, 2.609, 8.625], [0.634, 9.352, 9.88], [10.393, 3.731, 11.114], [7.804, 3.421, 9.69], [6.654, 5.325, 6.166], [8.648, 5.917, 13.481], [2.307, 5.9, 5.905], [6.117, 7.909, 5.525], [3.532, 4.768, 11.556], [0.992, 3.598, 7.099], [4.264, 4.525, 10.15], [8.722, 7.001, 5.696], [9.972, 7.504, 11.686], [6.251, 1.048, 8.672], [8.091, 9.01, 7.979], [6.206, 4.892, 14.894], [3.432, 8.661, 8.551], [2.044, 0.927, 10.837], [10.399, 2.372, 12.04], [0.709, 1.144, 8.546], [4.366, 6.701, 14.585], [4.889, 4.062, 7.678], [10.098, 6.329, 12.855], [2.571, 5.163, 8.379], [4.986, 8.916, 6.15], [0.883, 7.787, 16.905], [1.558, 0.132, 9.49], [0.582, 6.764, 14.053], [0.806, 8.001, 5.658], [0.138, 6.085, 7.323], [6.625, 2.439, 6.527], [4.456, 1.76, 11.249], [6.528, 3.226, 10.665], [8.542, 8.818, 15.258], [10.022, 10.134, 12.027], [8.44, 1.908, 9.471], [3.085, 7.791, 11.537], [2.778, 10.134, 8.543], [0.3, 8.869, 11.403], [1.266, 2.675, 8.434], [3.678, 4.028, 8.745], [6.469, 0.862, 7.048], [2.776, 6.195, 11.624], [4.21, 8.309, 14.192], [5.404, 9.273, 14.68], [7.447, 4.266, 8.308], [7.717, 10.283, 6.992], [4.834, 8.659, 7.756], [3.55, 8.438, 5.464], [7.421, 0.643, 9.736], [1.484, 5.181, 7.153], [7.299, 7.582, 7.742], [0.21, 4.958, 12.128], [7.98, 9.644, 9.466], [2.91, 8.696, 15.08], [5.354, 0.035, 6.123], [4.218, 8.27, 12.575], [2.321, 7.546, 6.086], [2.349, 7.747, 20.674], [4.681, 4.817, 12.699], [3.547, 4.282, 24.307], [5.992, 7.776, 24.354], [6.176, 0.534, 16.901], [6.312, 6.025, 22.542], [7.429, 0.777, 22.822], [2.466, 6.088, 18.568], [3.591, 6.021, 22.346], [10.357, 2.545, 18.437], [10.139, 7.778, 20.417], [8.846, 9.524, 22.346], [7.429, 4.276, 22.828], [8.8, 7.777, 24.303], [3.546, 0.777, 24.298], [2.18, 7.774, 22.824], [5.987, 0.772, 24.347], [1.112, 4.324, 18.797], [10.201, 4.225, 20.33], [1.319, 4.187, 16.772], [9.151, 9.543, 20.245], [8.487, 4.612, 16.259], [8.793, 0.779, 24.299], [1.482, 0.69, 16.843], [1.026, 7.726, 18.93], [10.094, 6.024, 23.931], [7.705, 6.388, 18.538], [2.18, 4.276, 22.828], [4.845, 9.522, 23.926], [6.311, 2.527, 22.54], [1.066, 9.525, 22.544], [8.965, 2.651, 20.204], [2.366, 4.33, 20.693], [5.991, 4.272, 24.358], [2.373, 2.568, 18.792], [8.839, 2.53, 22.346], [4.842, 6.023, 23.934], [2.177, 0.776, 22.827], [3.59, 2.532, 22.348], [8.907, 5.981, 20.145], [7.432, 7.774, 22.828], [3.736, 2.709, 20.196], [1.061, 6.024, 22.537], [7.833, 9.466, 18.706], [5.771, 7.792, 17.148], [5.266, 9.773, 19.201], [9.133, 2.754, 16.751], [8.798, 4.282, 24.304], [3.593, 9.522, 22.342], [1.06, 2.525, 22.537], [2.654, 0.715, 20.602], [4.862, 7.509, 20.161], [7.728, 4.277, 20.711], [2.542, 9.436, 18.67], [1.2, 0.813, 18.936], [7.659, 7.799, 20.749], [10.092, 9.524, 23.933], [3.655, 5.922, 20.19], [0.742, 7.772, 24.354], [0.736, 0.776, 24.356], [4.842, 2.525, 23.933], [7.338, 2.458, 15.624], [0.74, 4.272, 24.354], [7.662, 0.8, 20.678], [3.549, 7.775, 24.296], [3.68, 9.313, 20.289], [10.091, 2.525, 23.931], [6.472, 7.926, 18.982], [5.088, 1.845, 19.086], [6.719, 0.711, 18.835], [6.316, 9.523, 22.534], [8.839, 6.027, 22.346], [7.612, 6.698, 16.032], [8.145, 3.705, 13.883], [10.085, 2.999, 14.961], [0.081, 9.605, 15.887], [1.964, 2.393, 15.249], [1.784, 8.61, 12.005], [0.571, 0.62, 14.142], [7.776, 2.444, 18.453], [3.634, 4.317, 15.129], [9.088, 0.711, 16.379], [0.011, 9.583, 18.61], [6.257, 2.387, 13.19], [5.47, 3.139, 16.918], [8.597, 1.258, 13.427], [4.073, 9.968, 16.808], [10.403, 6.007, 18.67], [2.001, 6.212, 15.744], [3.911, 1.754, 16.187], [2.881, 1.565, 13.37], [10.239, 0.867, 20.386], [7.255, 0.199, 14.937], [4.676, 4.406, 19.486]]}, "run_times": ["melt and quench of 2 cells with the learned potential PET-MAD, 64 runs (166 atoms): 2,621 to 6,286 s each on 4 vCPUs (AMD EPYC, Intel Xeon).", "r²SCAN relaxation, 128 runs (166 atoms): 142 to 2,035 s each on 16 vCPUs (AMD EPYC, Intel Xeon).", "HSE06 single point, 4 runs (166 atoms): 445 to 639 s each on 16 vCPUs (AMD EPYC)."]}